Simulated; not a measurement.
{"formula": "Ba4RuIr2O10", "space_group": "Cmc2_1", "property": "band gap and magnetic moments under pressure", "method": {"name": "r²SCAN, from cells of slightly less and more volume with the shape and atoms relaxed, at 0 K", "program": "dft", "known_error": "In our tests of r²SCAN on nine mostly stiff crystals without moments, the gap's dE/d ln V was on average 1.0 eV from the measured one and its dE/dP 7 meV per GPa, though a soft crystal's error per GPa can be many times that, and those tests say nothing of a magnet's slopes."}, "notes": ["The remaining notes are on the crystal's structure and ground state.", "The ground state's band edges weren't searched for again with spin–orbit coupling, so its gap with that may be too wide. The ground state's two gaps alone don't show whether spin–orbit coupling has inverted the bands.", "With spin–orbit coupling a gap in r²SCAN is usually too narrow, unless the bands are inverted, so it needn't be nearer the real one than the gap without.", "The magnetic orders were compared without spin–orbit coupling, which is strong on Ru, and can change which is lowest.", "r²SCAN can choose the wrong magnetic order, or give one to a crystal that really has none."], "caution": "Some of these results are doubtful; see the notes after them.", "structure": {"cell": {"a": 5.793, "b": 13.279, "c": 13.17}, "sites": [["Ba", "4a", 0, 0.0104, 0], ["Ba", "4a", 0, 0.2121, 0.2458], ["Ba", "4a", 0, 0.2849, 0.524], ["Ba", "4a", 0, 0.4918, 0.771], ["Ru", "4a", 0, 0.3749, 0.0347], ["Ir", "4a", 0, 0.1274, 0.736], ["Ir", "4a", 0, 0.2505, 0.8848], ["O", "4a", 0, 0.021, 0.229], ["O", "4a", 0, 0.2145, 0.0353], ["O", "4a", 0, 0.2879, 0.7337], ["O", "4a", 0, 0.4823, 0.5336], ["O", "8b", 0.2321, 0.1388, 0.8517], ["O", "8b", 0.2295, 0.3616, 0.9196], ["O", "8b", 0.2485, 0.1318, 0.6312]], "relaxed_in": "r²SCAN", "starting_structure": "a guess, made by putting other elements into another crystal's structure, and relaxing or resizing it with learned potentials"}, "values": {"gap_slope_with_pressure_meV_per_GPa": null, "gap_slope_with_log_volume_eV": null, "least_direct_gap_slope_with_log_volume_eV": 0.45, "log_moment_slope_with_log_volume": 1.3, "hydrostatic_bulk_modulus_GPa": 108}, "ground_state": {"method": "r²SCAN", "program": "dft", "energy_above_hull_meV_per_atom": 0, "band_gap_eV": 0.5, "band_gap_with_spin_orbit_eV": 0.27, "magnetic_order": "ferromagnetic", "kind_of_order_is_decided_in_this_method": false}, "notes_on_the_results": {"notes": ["With 2% less and more volume (steps of 0.02 in ln V), and the shape and atoms relaxed, in the same magnetic order, the pressure changes by +2.28 and −2.04 GPa, which is a bulk modulus of 108 GPa. Each 1% of volume changes a by 0.32%, b by 0.27% and c by 0.41%.", "The r²SCAN gap changes by −17 meV when squeezed and by +6 meV when stretched. Those make no single slope, as the top of the valence bands moves to another k-point when squeezed. The squeezed side alone gives a dE/d ln V of 0.87 eV and the stretched side 0.30, and neither counts as a result.", "The least direct gap changes by −10 meV when squeezed and by +8 meV when stretched, so its dE/d ln V is 0.45 eV and its dE/dP is −4.2 meV per GPa.", "The integral of the spin density's size, which is 0.17 μB per atom, changes by −2.52% when squeezed and by +2.68% when stretched, so d ln m/d ln V is 1.30. The net moment doesn't change.", "A slope of under 1 eV in the volume is within the method's error, so even its sign is unsure.", "Spin–orbit coupling may invert the bands, and these values, which leave it out, could then be far off.", "The remaining notes are on the crystal's structure and ground state.", "The magnetic order is undecided, since the lowest states are too close to rank with confidence.", "Without a U, the gap in r²SCAN of a compound with moments on an open d shell can be several times too narrow."]}, "run_times": {"this_property": ["r²SCAN relaxation in a fixed cell, 6 runs (34 atoms, 80 k-points, spin-polarised): from 84 s (4 steps) to 4.4 min (6 steps) on 16 vCPUs, summing to 14 min.", "r²SCAN single point with band energies, 3 runs (34 atoms, 80 k-points, bands at 25 k-points, spin-polarised): 54 to 92 s each on 16 vCPUs, summing to 3.4 min.", "Together these used 4.6 vCPU-hours."]}}